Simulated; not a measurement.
{"formula": "Sr2Au6GaSn", "space_group": "Pmmn", "property": "relaxed structure and formation energy", "method": {"name": "r²SCAN", "program": "dft", "known_error": "On alloys and other crystals with few anions or none in our tests, it missed measured formation enthalpies by 0.05 eV per atom and volumes by 1.5% on average. Its competing phases and elements may have used any of our builds. Put on one zero, their energies agreed within 0.13 meV per atom in nine of ten, but about one magnetic run in fifty ended in another state."}, "notes": ["A learned potential took the relaxation's first steps, and DFT finished it. No distortion of lower symmetry was looked for, except any that an order of spins or orbitals brings, so the crystal may be unstable against one.", "The values with spin–orbit coupling rest on a further run, with no atom moved. All the others leave it out.", "The hull is built from a list of measured and predicted phases of these elements, in the same method. Most of those were relaxed by a learned potential and then loosely by DFT, which in a few left the potential's cell as it was.", "In our tests the cohesive energies of 22 transition metals missed by 0.4 eV per atom on average, and a compound carries its elements' errors in proportion.", "The states at the Fermi level are averaged over about 0.1 eV.", "A label such as Au1 counts that element's sites, in the structure's order.", "The formation energy is relative to fcc Sr (ferromagnetic in r²SCAN, unlike the real metal; the moments lower that metal by about 8 meV per Sr atom), fcc Au, α-Ga and grey Sn.", "Our list of phases has no other structure of this formula, so none was compared.", "r²SCAN puts grey tin, the reference for Sn, about 0.1 eV per atom too far below white tin, the metal (against the real difference in Mehl et al., arXiv:2010.07168). So a metal's formation energy can be about 0.1 eV too high for each Sn atom, as our fit to measured intermetallics also finds, with a wide scatter. That changes its energy above the hull only where elemental Sn is a competing phase."], "structure": {"origin_choice": 2, "cell": {"a": 5.794, "b": 8.966, "c": 9.21}, "sites": [["Sr", "4e", 0.25, 0.4998, 0.2299], ["Au", "4e", 0.25, 0.501, 0.6066], ["Au", "4f", 0.0067, 0.25, 0.9797], ["Au", "4f", 0.503, 0.25, 0.5095], ["Ga", "2a", 0.25, 0.25, 0.7499], ["Sn", "2b", 0.25, 0.75, 0.7758]], "relaxed_in": "r²SCAN", "before_relaxation": {"source": "a calculated one from the Alexandria database", "space_group": "Pmmn", "origin_choice": 2, "cell": {"a": 6.015, "b": 8.929, "c": 9.233}, "sites": [["Sr", "4e", 0.25, 0.5001, 0.2329], ["Au", "4e", 0.25, 0.5007, 0.6052], ["Au", "4f", 0.0094, 0.25, 0.9806], ["Au", "4f", 0.5037, 0.25, 0.5086], ["Ga", "2a", 0.25, 0.25, 0.7518], ["Sn", "2b", 0.25, 0.75, 0.7789]]}}, "values": {"formation_energy_eV_per_atom": -0.546, "energy_above_hull_meV_per_atom": 45, "cohesive_energy_eV_per_atom": 3.57, "band_gap_eV": 0.0, "states_at_fermi_level_per_eV_per_atom": 0.34, "unenhanced_sommerfeld_coefficient_mJ_per_K2_per_mol_of_atoms": 0.8, "density_g_per_cm3": 10.73, "volume_Å3_per_atom": 23.92, "magnetic_order": "none", "formation_energy_with_spin_orbit_eV_per_atom": -0.551, "band_gap_with_spin_orbit_eV": 0.0, "states_at_fermi_level_with_spin_orbit_per_eV_per_atom": 0.36, "dimensions_of_bonding": 3, "is_polar": false, "nearest_neighbours_Å": {"Au–Ga": 2.54, "Au–Sn": 2.7, "Sr–Au": 3.26}, "neighbours": {"Sr": "11 Au at 3.26 to 3.71 Å, 2 Sn at 3.66 Å and 2 Ga at 3.67 Å", "Au1": "1 Ga at 2.61 Å, 1 Sn at 2.72 Å, 4 Au (2 at 2.83 and 2 at 2.86 Å) and 3 Sr (2 at 3.26 and 1 at 3.47 Å)", "Au2": "1 Ga at 2.54 Å, 1 Sn at 2.70 Å, 2 Au at 2.82 and 2.97 Å and 4 Sr (2 at 3.31 and 2 at 3.51 Å)", "Au3": "1 Ga at 2.65 Å, 6 Au (2 at 2.83, 3 at 2.86 and 1 at 2.93 Å), 1 Sn at 2.99 Å and 4 Sr (2 at 3.58 and 2 at 3.71 Å) [icosahedron]", "Ga": "6 Au (2 at 2.54, 2 at 2.61 and 2 at 2.65 Å) and 4 Sr at 3.67 Å", "Sn": "6 Au (2 at 2.70, 2 at 2.72 and 2 at 2.99 Å) and 4 Sr at 3.66 Å"}, "lowest_mixture_of_other_formulas": [{"formula": "Sr3Au8Sn3", "space_group": "Pnnm", "share_of_atoms": 0.467, "formation_energy_eV_per_atom": -0.597, "structure_is_from": "the Materials Project"}, {"formula": "Sr2Au6Ga3", "space_group": "R-3c", "share_of_atoms": 0.367, "formation_energy_eV_per_atom": -0.605, "structure_is_from": "the Materials Project"}, {"formula": "SrAu5", "space_group": "P6/mmm", "share_of_atoms": 0.133, "formation_energy_eV_per_atom": -0.482, "structure_is_from": "the Materials Project"}, {"formula": "SrAu2", "space_group": "Imma", "share_of_atoms": 0.033, "formation_energy_eV_per_atom": -0.793, "structure_is_from": "the Materials Project"}], "energy_above_that_mixture_meV_per_atom": 45}, "notes_on_the_results": {"notes": ["No lower state came from starting with parallel spins."]}, "run_times": {"relaxation_and_ground_state": ["The learned potential PET-MAD, first guess at the structure, which DFT may not use (20 atoms): 9 s on 4 vCPUs (AMD EPYC).", "r²SCAN single point, 2 runs (20 atoms): 44 s (72 k-points, light settings) and 65 s (24 k-points, spin-polarised) on 4 vCPUs (Intel Xeon).", "r²SCAN single point, 3 runs (20 atoms): from 11 s (72 k-points, spin-polarised, light settings) to 34 s (180 k-points) on 16 vCPUs (Intel Xeon), summing to 69 s.", "r²SCAN relaxation (20 atoms, 90 k-points, 5 steps): 31 s on 16 vCPUs (Intel Xeon).", "r²SCAN single point with band energies (20 atoms, 90 k-points, bands at 111 k-points): 75 s on 16 vCPUs (Intel Xeon).", "r²SCAN single point with density of states (20 atoms, 54 k-points, 432-point k-mesh for the density of states): 36 s on 16 vCPUs (Intel Xeon).", "r²SCAN+SOC single point with density of states (20 atoms, 54 k-points, 432-point k-mesh for the density of states): 75 s on 16 vCPUs (AMD EPYC).", "Together these used 84 vCPU-minutes."]}}